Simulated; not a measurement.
{"formula": "Y2Mg3Ag2", "space_group": "C2/m", "property": "optical response and colour of a metal", "method": {"name": "r²SCAN", "program": "dft", "known_error": "In our tests on 21 metals, its reflectance near 633 nm missed the measured one by 4 percentage points in the median, but by 19 to 28 in copper, TiN and AuAl₂, and in an earlier test by 38 in VN."}, "notes": ["The spectrum is that of independent particles, without local fields or spin–orbit coupling. The free electrons' damping isn't calculated, but taken as 0.1 eV. The transitions between bands are smeared by 0.1 eV, and their lifetimes, which would smooth peaks and dips, are left out.", "A reflectance is a flat surface's at normal incidence, and the colour is that of its mirror reflection in daylight. They and ε are means over polarisations. The film is free-standing and has that mean ε, and the sunlight is AM1.5G. The sphere is far smaller than the wavelength, and a value for a range is a mean over photon energy.", "r²SCAN puts the filled d bands of Ag too high, so any transitions from them begin too low, in a true metal by some tenths of an eV.", "The lowest plasmon is taken as the first energy at which ε₁ rises through zero with an ε₂ under 2, or under 5 if that zero is sharp. The strongest peak of energy loss can lie far higher. Over 8 eV ε₁ often grazes zero, so the plasmon can be many eV wide, and another zero could have counted. Its energy hasn't been tested against measurement."], "structure": {"cell": {"a": 10.685, "b": 4.167, "c": 7.563, "beta": 97.06}, "sites": [["Y", "4i", 0.3731, 0, 0.6482], ["Mg", "2a", 0, 0, 0], ["Mg", "4i", 0.3126, 0, 0.1313], ["Ag", "4i", 0.0886, 0, 0.6528]], "relaxed_in": "r²SCAN", "starting_structure": "a calculated one from the Alexandria database"}, "values": {"unscreened_plasma_energy_of_free_electrons_eV": 4.53, "least_unscreened_plasma_energy_over_polarisations_eV": 4.05, "polarisation_of_plasmon_and_onset": "in the direction in which the crystal conducts best", "lowest_plasmon_eV": 10.94, "interband_onset_eV": null, "reflectance_percent": {"450 nm": 60, "550 nm": 61, "633 nm": 65, "650 nm": 66}, "permittivity_at_633_nm": {"ε1": -9.4, "ε2": 11}, "interband_ε2": {"0.5 eV": 101, "0.75 eV": 58, "1 eV": 31, "1.25 eV": 19, "1.5 eV": 13, "2 eV": 11, "3 eV": 5.9, "5 eV": 4.0}, "plasmonic_quality_−ε1/ε2_at_633_nm": 0.85, "colour_CIELAB": {"L*": 83, "a*": 1, "b*": 3, "C*": 3}, "sunlight_absorbed_by_an_opaque_piece_percent": 30, "daylight_through_a_10_nm_film_percent": 37, "width_of_hyperbolic_range_eV": 0.0, "absorption_of_a_small_sphere_in_water_um2_per_um3": {"400 to 700 nm": 28, "700 to 1350 nm": 5.0}, "mean_interband_ε2_from_800_to_2500_nm": 40}, "ground_state": {"method": "r²SCAN", "program": "dft", "energy_above_hull_meV_per_atom": 55, "magnetic_order": "none"}, "notes_on_the_results": {"notes": ["The free electrons' plasma energy is 4.53 eV (5.1 along b, 4.4 along a and 4.1 perpendicular to the ab plane). The plasmon is given for light polarised in the direction in which the crystal conducts best. With the transitions between bands, the lowest plasmon lies at 10.94 eV, where that polarisation's ε₁ rises through zero and ε₂, with the free electrons' part, is 0.60.", "For light polarised in the direction in which the crystal conducts best, the ε₂ of the transitions between bands is already over 1 at 0.3 eV, the lowest energy that is looked at, so no onset is given. A clear window, in which it stays under 1 just above the plasmon, is looked for only where the plasmon lies under 5 eV.", "At 633 nm, by axis, ε is −13 + 12i along a, −11 + 10i along b and −4.0 + 11i perpendicular to the ab plane. Depending on the polarisation, the reflectance runs from 53 to 72%, a contrast of 19 points.", "The absorption of a small sphere of it in water has no strong, clear peak between 0.5 and 5 eV, but rises to 122 μm² per μm³ by 5 eV. The sphere's plasmon needs ε₁ near −3.5 and a small ε₂.", "From 3.08 eV to 3.21 eV, ε₁ is negative for one polarisation and positive for another. But to count as hyperbolic it has to be larger in size than ε₂ in both, and no such range is 0.05 eV wide. Within that stretch it comes nearest at 3.12 eV, where ε is −5.1 + 5.6i nearly perpendicular to the bc plane and 0.23 + 7.8i at 10° from c.", "The remaining notes are on the crystal's structure and ground state.", "Another structure of this formula, one from Alexandria in space group C2/m too but with its atoms arranged differently, lies 44 meV per atom below the crystal."]}, "run_times": {"this_property": ["r²SCAN single point with independent-particle optics (7 atoms, 384 k-points, 104 bands, k·p interpolation between the k-points): 3.9 min on 4 vCPUs (Intel Xeon)."]}}